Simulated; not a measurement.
{"formula": "BaCrO3", "space_group": "P6_3/mmc", "property": "orbital make-up of the electronic states", "method": {"name": "r²SCAN+U (U = 1 eV on Cr), with Löwdin's projections of the states", "program": "our DFT code", "known_error": "In our tests on eleven compounds of Cr to Ni, VASP's U, which acts on other orbitals than our DFT code's, gave the d states 1 to 9 points more of the valence edge, in one made the lowest empty state another band's, and moved the d states' centre up by up to 0.4 eV and the anion's p down by up to 0.6 in the five where those were compared, while another choice of orbitals often changes a share by 10 to 60% of itself."}, "notes": ["Our DFT code projects the states on free atoms' orbitals, made orthogonal by Löwdin's method, and our own script averages over energy, so counts and shares are approximate.", "A shell's centre is the mean energy of the middle 80% of its filled states, over all its element's atoms, and its marks are the means around their 10% and 90% points. Its count includes its share of the bonds, so a formally empty shell has one too.", "What a shell has below the lowest energy that is counted, as in the 2s bands of N, O and F, is left out, so its count can be short.", "Energies are from the Fermi level, and states are counted down to −12 eV, or −17 for Ba 5p. A shell may have gaps between its marks, so its centre is a mean and needn't be a level. Weight in a distant band can pull a mark far out, and the centre too.", "The U lowers the filled states of the shell that it acts on and raises the empty ones, so these figures depend on its size.", "Densities of states are of both spins, and are converged to about 5%, except beside narrow peaks and in dips. Those at the Fermi level are averaged over about 0.1 eV, so beside a steep edge they take in its tail.", "The rest of the states lies in shells that aren't named, such as most elements' outer s, or in no orbital, as between the atoms. Most metals' empty p shells aren't projected on, so their neighbours' counts and shares take in part of that weight.", "The empty d shell of Ba is projected on for the shares, and not for the counts.", "The d shell of Ba is wide enough to take in part of the neighbours' states, so its weight at the Fermi level can be too high.", "These states are calculated without spin–orbit coupling, which would split Ba 5p.", "The remaining notes are on the crystal's structure and ground state.", "r²SCAN+U can choose the wrong magnetic order, or give one to a crystal that really has none."], "caution": "The crystal's structure or ground state is in some doubt; see the notes after the results.", "values": {"filled_shells": {"Ba 5p": {"electrons_per_atom": 5.9, "centre_eV": -11.28, "lower_mark_eV": -11.7, "upper_mark_eV": -9.6}, "Cr 3d": {"electrons_per_atom": 4.0, "centre_eV": -3.39, "lower_mark_eV": -5.3, "upper_mark_eV": -0.4}, "O 2p": {"electrons_per_atom": 5.0, "centre_eV": -3.17, "lower_mark_eV": -5.3, "upper_mark_eV": -1.2}}, "states_at_the_fermi_level_per_eV_per_atom": 0.6, "mean_states_per_eV_per_atom_in_ranges_from_the_fermi_level": {"−1.5 to 0 eV": 0.48, "−0.3 to 0 eV": 0.36, "0 to 0.3 eV": 0.59, "0 to 1.5 eV": 0.13}, "shares_at_the_fermi_level_percent": {"Cr 3d": 51, "O 2p": 41, "Ba 5d": 4, "the rest": 4}, "states_at_the_fermi_level_per_eV_per_atom_of_its_element": {"Ba 5d": 0.11, "Cr 3d": 1.54, "O 2p": 0.42}}, "structure": {"cell": {"a": 5.658, "c": 9.267}, "sites": [["Ba", "2a", 0, 0, 0], ["Ba", "2c", "1/3", "2/3", 0.25], ["Cr", "4f", "1/3", "2/3", 0.6104], ["O", "6g", 0.5, 0, 0], ["O", "6h", 0.8126, 0.6252, 0.25]], "relaxed_in": "r²SCAN+U (U = 1 eV on Cr)", "starting_structure": "a calculated one from the Materials Project"}, "ground_state": {"method": "r²SCAN+U", "program": "our DFT code", "energy_above_hull_meV_per_atom": 64, "magnetic_order": "ferromagnetic"}, "notes_on_the_results": {"notes": ["Within 1.5 eV of the Fermi level the density of states, per eV and atom and averaged over about 0.1 eV, is highest (1.01) at −1.40 eV. Within 1.5 eV of the Fermi level it is lowest (0.000) at +1.10 eV.", "The remaining notes are on the crystal's structure and ground state.", "The Cr ions lie on a symmetry axis and, by a rough count from the net moment, may have their d level partly filled. Uniform strains that split it led to no clearly lower state, but no run started from a Jahn–Teller distortion that alternates from ion to ion. So r²SCAN+U could have missed a gap that needs such a distortion, or an order of the orbitals or charges.", "The electrons with a U may settle in several states, and this is the lowest that a search found in this cell.", "The crystal comes out as a metal with its U, which suits insulators: a U favours moments, and an order of charges or orbitals that would open a gap can be missed."]}, "run_times": {"this_property": ["Our DFT code, r²SCAN+U single point with density of states, 2 runs (20 atoms, 196 k-points, 1,372-point k-mesh for the density of states, spin-polarised): 49 s each on 16 vCPUs (AMD EPYC).", "Of these, the runs added for the analysis of the shells (methods run: r²SCAN+U) used 13 vCPU-minutes.", "Of these, the runs added for the analysis of the Fermi level (methods run: r²SCAN+U) used 13 vCPU-minutes.", "A calculation may also rest on runs that weren't added for it."]}}